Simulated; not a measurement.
{"series": "ZrO2 with 2n Eu on cation sites and n anion vacancies, in a cell of 32 formula units, stress-free", "what_changes": "the number n", "about": "These values are gathered from the members' own records, and the series may have further members that aren't given here. A pair of members is compared in the methods that have both. The methods disagree on it if two put it in opposite orders, each by more than any stated margin, and it's otherwise too close to tell if one is within that margin. Signs are counted likewise. A percentage is null where the mean size is within the margin. Agreement between methods doesn't show that they're right.", "quantities": [{"quantity": "the monoclinic (P2₁/c) phase's energy over the polar phase's, in meV per formula unit", "methods_and_checks": ["DFT, from structures that the learned potential PET-MAD proposed. Each semilocal functional has its own relaxations, and any other method is a single point on those of r²SCAN+rVV10. The nearest checks against measurements follow, for r²SCAN+rVV10. The tetragonal phase's energy over the monoclinic's at 0 K, against the heats of that change in hot HfO2 and ZrO2: 28% too high on 2 values (mark 30%); the change is 98% off. This missed our marks. Whether the dopants with which one lab found a high remanent polarisation (Y, La, Sr, Ba, Nd, Sm and Er) favour polar over monoclinic HfO2, at 6.25%, more than those with a low one (Al, Ga, In, Mg, Co and Ni): 42 of 42 pairs go the right way. This met our marks. The order within either group wasn't tested. Which way HfO2's phases move with more Y, Sr, Ba, Mg or Ce, against experiment: 5 of 6 go the right way. This met our marks. The wrong one is Mg's."], "members": [{"member": "n = 0 (Zr32O64)", "r²SCAN+rVV10": -34.2, "r²SCAN": -50.4, "PBEsol": -52.7, "LDA": -39.5, "HSE06": -62.7, "RPA@r²SCAN": -39.3}, {"member": "n = 1 (Zr30Eu2O63)", "r²SCAN+rVV10": -20.3, "r²SCAN": -37.2, "PBEsol": -39.3, "LDA": -24.8, "HSE06": -50.9}, {"member": "n = 2 (Zr28Eu4O62)", "note": "Its own record lists a doubt. Of two searches for the stress-free polar phase, before any neutral vacancy was added, the less distorted cell was kept, which lay 17% of the way to another phase or variant. The other, at 44%, was 22 meV per formula unit lower in r²SCAN+rVV10.", "r²SCAN": -35.9, "PBEsol": -36.9, "LDA": -25.2, "HSE06": -46.7}]}, {"quantity": "the tetragonal (P4₂/nmc) phase's energy over the polar phase's, in meV per formula unit", "methods_and_checks": ["DFT, from structures that the learned potential PET-MAD proposed. Each semilocal functional has its own relaxations, and any other method is a single point on those of r²SCAN+rVV10. The nearest checks against measurements follow, for r²SCAN+rVV10. The tetragonal phase's energy over the monoclinic's at 0 K, against the heats of that change in hot HfO2 and ZrO2: 28% too high on 2 values (mark 30%); the change is 98% off. This missed our marks. Whether the dopants with which one lab found a high remanent polarisation (Y, La, Sr, Ba, Nd, Sm and Er) favour polar over monoclinic HfO2, at 6.25%, more than those with a low one (Al, Ga, In, Mg, Co and Ni): 42 of 42 pairs go the right way. This met our marks. The order within either group wasn't tested. Which way HfO2's phases move with more Y, Sr, Ba, Mg or Ce, against experiment: 5 of 6 go the right way. This met our marks. The wrong one is Mg's."], "members": [{"member": "n = 0 (Zr32O64)", "r²SCAN+rVV10": 26.8, "r²SCAN": 30.4, "PBEsol": 26.0, "LDA": 10.1, "HSE06": 31.7, "RPA@r²SCAN": 24.3}, {"member": "n = 1 (Zr30Eu2O63)", "r²SCAN+rVV10": -2.2, "r²SCAN": 4.8, "PBEsol": -1.8, "LDA": -22.3, "HSE06": 6.2}, {"member": "n = 2 (Zr28Eu4O62)", "note": "Its own record lists a doubt. Of two searches for the stress-free polar phase, before any neutral vacancy was added, the less distorted cell was kept, which lay 17% of the way to another phase or variant. The other, at 44%, was 22 meV per formula unit lower in r²SCAN+rVV10.", "r²SCAN": -45.8, "PBEsol": -50.3, "LDA": -72.7, "HSE06": -44.0}]}, {"quantity": "the polar phase's gap, in eV", "methods_and_checks": ["DFT, from structures that the learned potential PET-MAD proposed. Each semilocal functional has its own relaxations, and any other method is a single point on those of r²SCAN+rVV10. The gap counts a defect's level. The nearest checks against measurements follow. The HSE06 gap, against a film of Hf0.5Zr0.5O2: 6% too high on 1 value (mark 10%). This met our marks."], "members": [{"member": "n = 0 (Zr32O64)", "r²SCAN+rVV10": 4.4, "r²SCAN": 4.4, "PBEsol": 3.87, "LDA": 3.9, "HSE06": 5.52, "G₀W₀@r²SCAN": 5.76}, {"member": "n = 1 (Zr30Eu2O63)", "r²SCAN+rVV10": 3.98, "r²SCAN": 4.02, "PBEsol": 3.52, "LDA": 3.55, "HSE06": 5.07}, {"member": "n = 2 (Zr28Eu4O62)", "note": "Its own record lists a doubt. Of two searches for the stress-free polar phase, before any neutral vacancy was added, the less distorted cell was kept, which lay 17% of the way to another phase or variant. The other, at 44%, was 22 meV per formula unit lower in r²SCAN+rVV10.", "r²SCAN+rVV10": 3.93, "r²SCAN": 3.99, "PBEsol": 3.51, "LDA": 3.51, "HSE06": 5.03}], "agreement": {"margin": 0.03, "all methods": {"on_each_member's_sign": {"agree": 3, "disagree": 0}, "on_each_pair's_order": {"agree": 2, "disagree": 0, "too_close_to_tell": 1}}, "r²SCAN against r²SCAN+rVV10": {"on_each_member's_sign": {"agree": 3, "disagree": 0}, "on_each_pair's_order": {"agree": 2, "disagree": 0, "too_close_to_tell": 1}, "mean_difference": 0.0333, "mean_absolute_difference_as_percent_of_the_mean_size": 0.8, "mean_absolute_difference_in_changes_between_members_as_percent_of_their_mean_size": 12.8}, "PBEsol against r²SCAN+rVV10": {"on_each_member's_sign": {"agree": 3, "disagree": 0}, "on_each_pair's_order": {"agree": 2, "disagree": 0, "too_close_to_tell": 1}, "mean_difference": -0.47, "mean_absolute_difference_as_percent_of_the_mean_size": 11.5, "mean_absolute_difference_in_changes_between_members_as_percent_of_their_mean_size": 23.4}, "LDA against r²SCAN+rVV10": {"on_each_member's_sign": {"agree": 3, "disagree": 0}, "on_each_pair's_order": {"agree": 3, "disagree": 0}, "mean_difference": -0.45, "mean_absolute_difference_as_percent_of_the_mean_size": 11.0, "mean_absolute_difference_in_changes_between_members_as_percent_of_their_mean_size": 17.0}, "HSE06 against r²SCAN+rVV10": {"on_each_member's_sign": {"agree": 3, "disagree": 0}, "on_each_pair's_order": {"agree": 3, "disagree": 0}, "mean_difference": 1.1, "mean_absolute_difference_as_percent_of_the_mean_size": 26.9, "mean_absolute_difference_in_changes_between_members_as_percent_of_their_mean_size": 6.4}}}, {"quantity": "the barrier to uniform reversal by the tetragonal structure, in meV per formula unit", "methods_and_checks": ["DFT, from structures that the learned potential PET-MAD proposed. Each semilocal functional has its own relaxations, and any other method is a single point on those of r²SCAN+rVV10. A barrier is its top over the starting state, so it leaves out the larger climb from any lower structure on the way. Barriers have no measured values. The nearest checks against measurements follow, for r²SCAN+rVV10. The steepest slope of a uniform reversal's energy against its polarisation, on the route where it's least, against the coercive fields along c of (111) HfO2 films with Ce, Y or Zr: 7.7 times as large on 5 values (mark 50%). This missed our marks. Films switch by nuclei and moving walls."], "members": [{"member": "n = 0 (Zr32O64)", "r²SCAN+rVV10": 42.2, "r²SCAN": 40.8, "PBEsol": 41.5, "LDA": 39.0, "HSE06": 41.1, "RPA@r²SCAN": 45.6}, {"member": "n = 1 (Zr30Eu2O63)", "r²SCAN+rVV10": 28.3, "r²SCAN": 27.6, "PBEsol": 29.0, "LDA": 27.5, "HSE06": 27.8}, {"member": "n = 2 (Zr28Eu4O62)", "note": "No value, as the reversed state relaxed to a structure nearer to the tetragonal phase."}], "agreement": {"margin": 2.0, "all methods": {"on_each_member's_sign": {"agree": 2, "disagree": 0}, "on_each_pair's_order": {"agree": 1, "disagree": 0}}, "r²SCAN against r²SCAN+rVV10": {"on_each_member's_sign": {"agree": 2, "disagree": 0}, "on_each_pair's_order": {"agree": 1, "disagree": 0}, "mean_difference": -1.05, "mean_absolute_difference_as_percent_of_the_mean_size": 3.0, "mean_absolute_difference_in_changes_between_members_as_percent_of_their_mean_size": 5.0}, "PBEsol against r²SCAN+rVV10": {"on_each_member's_sign": {"agree": 2, "disagree": 0}, "on_each_pair's_order": {"agree": 1, "disagree": 0}, "mean_difference": 0.0, "mean_absolute_difference_as_percent_of_the_mean_size": 2.0, "mean_absolute_difference_in_changes_between_members_as_percent_of_their_mean_size": 10.1}, "LDA against r²SCAN+rVV10": {"on_each_member's_sign": {"agree": 2, "disagree": 0}, "on_each_pair's_order": {"agree": 1, "disagree": 0}, "mean_difference": -2.0, "mean_absolute_difference_as_percent_of_the_mean_size": 5.7, "mean_absolute_difference_in_changes_between_members_as_percent_of_their_mean_size": 17.3}, "HSE06 against r²SCAN+rVV10": {"on_each_member's_sign": {"agree": 2, "disagree": 0}, "on_each_pair's_order": {"agree": 1, "disagree": 0}, "mean_difference": -0.8, "mean_absolute_difference_as_percent_of_the_mean_size": 2.3, "mean_absolute_difference_in_changes_between_members_as_percent_of_their_mean_size": 4.3}}}, {"quantity": "the barrier to uniform reversal across the cation planes, in meV per formula unit", "methods_and_checks": ["DFT, from structures that the learned potential PET-MAD proposed. Each semilocal functional has its own relaxations, and any other method is a single point on those of r²SCAN+rVV10. A barrier is its top over the starting state, so it leaves out the larger climb from any lower structure on the way. Barriers have no measured values. The nearest checks against measurements follow, for r²SCAN+rVV10. The steepest slope of a uniform reversal's energy against its polarisation, on the route where it's least, against the coercive fields along c of (111) HfO2 films with Ce, Y or Zr: 7.7 times as large on 5 values (mark 50%). This missed our marks. Films switch by nuclei and moving walls."], "members": [{"member": "n = 0 (Zr32O64)", "r²SCAN+rVV10": 129.1, "r²SCAN": 142.4, "PBEsol": 134.8, "LDA": 130.7, "HSE06": 163.8, "RPA@r²SCAN": 144.0}, {"member": "n = 1 (Zr30Eu2O63)", "r²SCAN+rVV10": 144.1, "r²SCAN": 156.2, "PBEsol": 146.9, "LDA": 144.5, "HSE06": 177.4}, {"member": "n = 2 (Zr28Eu4O62)", "note": "No value, as the reversed state relaxed to a structure nearer to the tetragonal phase."}], "agreement": {"margin": 2.0, "all methods": {"on_each_member's_sign": {"agree": 2, "disagree": 0}, "on_each_pair's_order": {"agree": 1, "disagree": 0}}, "r²SCAN against r²SCAN+rVV10": {"on_each_member's_sign": {"agree": 2, "disagree": 0}, "on_each_pair's_order": {"agree": 1, "disagree": 0}, "mean_difference": 12.7, "mean_absolute_difference_as_percent_of_the_mean_size": 9.3, "mean_absolute_difference_in_changes_between_members_as_percent_of_their_mean_size": 8.0}, "PBEsol against r²SCAN+rVV10": {"on_each_member's_sign": {"agree": 2, "disagree": 0}, "on_each_pair's_order": {"agree": 1, "disagree": 0}, "mean_difference": 4.25, "mean_absolute_difference_as_percent_of_the_mean_size": 3.1, "mean_absolute_difference_in_changes_between_members_as_percent_of_their_mean_size": 19.3}, "LDA against r²SCAN+rVV10": {"on_each_member's_sign": {"agree": 2, "disagree": 0}, "on_each_pair's_order": {"agree": 1, "disagree": 0}, "mean_difference": 1.0, "mean_absolute_difference_as_percent_of_the_mean_size": 0.7, "mean_absolute_difference_in_changes_between_members_as_percent_of_their_mean_size": 8.0}, "HSE06 against r²SCAN+rVV10": {"on_each_member's_sign": {"agree": 2, "disagree": 0}, "on_each_pair's_order": {"agree": 1, "disagree": 0}, "mean_difference": 34.0, "mean_absolute_difference_as_percent_of_the_mean_size": 24.9, "mean_absolute_difference_in_changes_between_members_as_percent_of_their_mean_size": 9.3}}}, {"quantity": "the barrier on the lowest free path found, in meV per formula unit", "methods_and_checks": ["DFT, from structures that the learned potential PET-MAD proposed. Each semilocal functional has its own relaxations, and any other method is a single point on those of r²SCAN+rVV10. A barrier is its top over the starting state, so it leaves out the larger climb from any lower structure on the way. On a free path the rows of atoms needn't reverse in step, so its barrier depends on the cell's size. The main method is r²SCAN+rVV10. The other methods have only the saddle that is highest in the main one. Barriers have no measured values. The nearest checks against measurements follow, for r²SCAN+rVV10. The steepest slope of a uniform reversal's energy against its polarisation, on the route where it's least, against the coercive fields along c of (111) HfO2 films with Ce, Y or Zr: 7.7 times as large on 5 values (mark 50%). This missed our marks. Films switch by nuclei and moving walls."], "members": [{"member": "n = 0 (Zr32O64)", "note": "Its rows are in step at its top.", "r²SCAN+rVV10": 42.2, "r²SCAN": 40.8, "PBEsol": 41.6, "LDA": 38.3, "HSE06": 40.9}, {"member": "n = 1 (Zr30Eu2O63)", "r²SCAN+rVV10": 14.8, "r²SCAN": 15.0, "PBEsol": 15.3, "LDA": 13.2, "HSE06": 14.3}, {"member": "n = 2 (Zr28Eu4O62)", "note": "No value, for a reason that its own record gives."}], "agreement": {"margin": 2.0, "all methods": {"on_each_member's_sign": {"agree": 2, "disagree": 0}, "on_each_pair's_order": {"agree": 1, "disagree": 0}}, "r²SCAN against r²SCAN+rVV10": {"on_each_member's_sign": {"agree": 2, "disagree": 0}, "on_each_pair's_order": {"agree": 1, "disagree": 0}, "mean_difference": -0.6, "mean_absolute_difference_as_percent_of_the_mean_size": 2.8, "mean_absolute_difference_in_changes_between_members_as_percent_of_their_mean_size": 5.8}, "PBEsol against r²SCAN+rVV10": {"on_each_member's_sign": {"agree": 2, "disagree": 0}, "on_each_pair's_order": {"agree": 1, "disagree": 0}, "mean_difference": -0.05, "mean_absolute_difference_as_percent_of_the_mean_size": 1.9, "mean_absolute_difference_in_changes_between_members_as_percent_of_their_mean_size": 4.0}, "LDA against r²SCAN+rVV10": {"on_each_member's_sign": {"agree": 2, "disagree": 0}, "on_each_pair's_order": {"agree": 1, "disagree": 0}, "mean_difference": -2.75, "mean_absolute_difference_as_percent_of_the_mean_size": 9.6, "mean_absolute_difference_in_changes_between_members_as_percent_of_their_mean_size": 8.4}, "HSE06 against r²SCAN+rVV10": {"on_each_member's_sign": {"agree": 2, "disagree": 0}, "on_each_pair's_order": {"agree": 1, "disagree": 0}, "mean_difference": -0.9, "mean_absolute_difference_as_percent_of_the_mean_size": 3.2, "mean_absolute_difference_in_changes_between_members_as_percent_of_their_mean_size": 2.9}}}, {"quantity": "the polarisation that reverses by the tetragonal structure, in μC/cm²", "methods_and_checks": ["DFT, from structures that the learned potential PET-MAD proposed. Each semilocal functional has its own relaxations, and any other method is a single point on those of r²SCAN+rVV10. The nearest checks against measurements follow, for r²SCAN+rVV10. The polarisation by the tetragonal route, against spontaneous ones inferred from Y-doped HfO2 films: 12% off on 3 values (mark 20%). This met our marks. That polarisation, against √3 times the remanent one of (111) HfO2 films with Ce, Y or Zr: 2.1 times as large on 5 values (mark 20%); the changes are 46% off; 2 of 2 go the right way. This missed our marks. A remanent value counts only the part of a film that is polar and switches."], "members": [{"member": "n = 0 (Zr32O64)", "r²SCAN+rVV10": 53.7, "r²SCAN": 51.7, "PBEsol": 54.5, "LDA": 56.4}, {"member": "n = 1 (Zr30Eu2O63)", "r²SCAN+rVV10": 47.3, "r²SCAN": 45.7, "PBEsol": 48.3, "LDA": 49.2}, {"member": "n = 2 (Zr28Eu4O62)", "note": "No value, as the reversed state relaxed to a structure nearer to the tetragonal phase."}], "agreement": {"margin": 0.3, "all methods": {"on_each_member's_sign": {"agree": 2, "disagree": 0}, "on_each_pair's_order": {"agree": 1, "disagree": 0}}, "r²SCAN against r²SCAN+rVV10": {"on_each_member's_sign": {"agree": 2, "disagree": 0}, "on_each_pair's_order": {"agree": 1, "disagree": 0}, "mean_difference": -1.8, "mean_absolute_difference_as_percent_of_the_mean_size": 3.6, "mean_absolute_difference_in_changes_between_members_as_percent_of_their_mean_size": 6.3}, "PBEsol against r²SCAN+rVV10": {"on_each_member's_sign": {"agree": 2, "disagree": 0}, "on_each_pair's_order": {"agree": 1, "disagree": 0}, "mean_difference": 0.9, "mean_absolute_difference_as_percent_of_the_mean_size": 1.8, "mean_absolute_difference_in_changes_between_members_as_percent_of_their_mean_size": 3.1}, "LDA against r²SCAN+rVV10": {"on_each_member's_sign": {"agree": 2, "disagree": 0}, "on_each_pair's_order": {"agree": 1, "disagree": 0}, "mean_difference": 2.3, "mean_absolute_difference_as_percent_of_the_mean_size": 4.6, "mean_absolute_difference_in_changes_between_members_as_percent_of_their_mean_size": 12.5}}}, {"quantity": "the polarisation that reverses across the cation planes, in μC/cm²", "methods_and_checks": ["DFT, from structures that the learned potential PET-MAD proposed. Each semilocal functional has its own relaxations, and any other method is a single point on those of r²SCAN+rVV10. The nearest checks against measurements follow, for r²SCAN+rVV10. The polarisation by the tetragonal route, against spontaneous ones inferred from Y-doped HfO2 films: 12% off on 3 values (mark 20%). This met our marks. That polarisation, against √3 times the remanent one of (111) HfO2 films with Ce, Y or Zr: 2.1 times as large on 5 values (mark 20%); the changes are 46% off; 2 of 2 go the right way. This missed our marks. A remanent value counts only the part of a film that is polar and switches."], "members": [{"member": "n = 0 (Zr32O64)", "r²SCAN+rVV10": 66.5, "r²SCAN": 67.8, "PBEsol": 66.2, "LDA": 66.1}, {"member": "n = 1 (Zr30Eu2O63)", "r²SCAN+rVV10": 67.9, "r²SCAN": 68.8, "PBEsol": 67.5, "LDA": 68.5}, {"member": "n = 2 (Zr28Eu4O62)", "note": "No value, as the reversed state relaxed to a structure nearer to the tetragonal phase."}], "agreement": {"margin": 0.3, "all methods": {"on_each_member's_sign": {"agree": 2, "disagree": 0}, "on_each_pair's_order": {"agree": 1, "disagree": 0}}, "r²SCAN against r²SCAN+rVV10": {"on_each_member's_sign": {"agree": 2, "disagree": 0}, "on_each_pair's_order": {"agree": 1, "disagree": 0}, "mean_difference": 1.1, "mean_absolute_difference_as_percent_of_the_mean_size": 1.6, "mean_absolute_difference_in_changes_between_members_as_percent_of_their_mean_size": 28.6}, "PBEsol against r²SCAN+rVV10": {"on_each_member's_sign": {"agree": 2, "disagree": 0}, "on_each_pair's_order": {"agree": 1, "disagree": 0}, "mean_difference": -0.35, "mean_absolute_difference_as_percent_of_the_mean_size": 0.5, "mean_absolute_difference_in_changes_between_members_as_percent_of_their_mean_size": 7.1}, "LDA against r²SCAN+rVV10": {"on_each_member's_sign": {"agree": 2, "disagree": 0}, "on_each_pair's_order": {"agree": 1, "disagree": 0}, "mean_difference": 0.1, "mean_absolute_difference_as_percent_of_the_mean_size": 0.7, "mean_absolute_difference_in_changes_between_members_as_percent_of_their_mean_size": 71.4}}}]}